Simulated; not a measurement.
{"guest": "F", "face": "RuAl(100)", "about": "F on the face and between the atoms under it. That bears on whether it gathers at the face of a growing film of RuAl, or is buried in it. The face was cut from the crystal with a = 2.99 Å, with Al outermost.", "coverage": "1 F atom in the cell, or 1.4 on each nm²", "method": "Plane-wave PAW DFT in VASP 6.6.1, with its usual datasets at 450 eV. rev-vdW-DF2 made the structures, from the proposals of the learned potential PET-MAD. RPBE, BEEF-vdW and r²SCAN+rVV10 are single points on those, with all lengths scaled to each one's own lattice. The face is an ideal one, in a small cell with no other defect, and energies are electronic unless they say otherwise. The slab is Al40Ru32, 11.8 Å thick with its lowest 24 atoms held, in a cell of 0.72 nm² by 25.5 Å. Its k-mesh is 3×3 for structures and 4×4 shifted for energies, which are extrapolated from a Gaussian smearing of 0.2 eV, and have a dipole correction. The slab's runs have no spin, and each state was tested for a magnet from one start in rev-vdW-DF2. Against rev-vdW-DF2's, lengths are +1.0% in RPBE, +0.6% in BEEF-vdW, -0.4% in r²SCAN+rVV10. A depth is measured from the surface that a ball of radius 4 Å traces as it rolls over the film's nuclei. An atom is on the face where that is negative, shallow down to 2.15 Å, and deep from there to 4.3 Å.", "search": "PET-MAD relaxed 66 starts of the atom, on the face and under it, and found 8 minima that leave the other atoms on their sites. DFT relaxed the lowest few of each zone, and also started in up to three shallow holes where PET-MAD has no minimum. A zone's state is the lowest that ended there. Any structure in which whole planes of the film had slid was set aside, even if lower, since these values are for the unfaulted film. PET-MAD then tried 15 bands between near minima, and 48 pushes of the atom. A top is the highest saddle that DFT converged on the lowest route that was found between two states, and was followed down on both sides. A route may begin at any site on the face whose depth is less than −0.8 Å, since moves along the face are taken to be easier. A lower state or route may exist, and a hop this near the face needn't have the bulk's barrier. Last, as a test, each buried state with a film atom over 0.6 Å off its clean site was shaken at random, by about 0.08 Å an atom, and relaxed again. One such shake can miss an unstable state.", "known_errors": ["Our check against measurements, mostly quoted ones, had only lone atoms in pure metals, with no halogen and only two on a lattice site. It added the interstitials' zero-point energies. For the deepest H's energy against the enthalpy of solution in the bulk, in 14 cases (H), rev-vdW-DF2 was off by a mean 0.11 eV (24% of their mean size), and by 21% in the changes between them, which met our mark. The first figure is 42% in RPBE, 52% in BEEF-vdW and 23% in r²SCAN+rVV10. For the face's state against the deepest, beside the enthalpy of segregation, in 15 cases (C, S, Si and H), rev-vdW-DF2 was off by a mean 0.29 eV (23% of their mean size), and by 56% in the changes between them, which missed our mark. The first figure is 25% in RPBE, 25% in BEEF-vdW and 30% in r²SCAN+rVV10. Those on a lattice site were off by 0.70 eV (50%) and 0.75 eV (79%), against measurements that we had marked beforehand as weak.", "For the barriers against measured ones, most of which are of diffusion in the bulk and were set beside the inner hop's, in 15 cases (C, H, N and O), rev-vdW-DF2 was off by a mean 0.24 eV (18% of their mean size), and by 34% in the changes between them, which missed our mark. The first figure is 17% in RPBE, 19% in BEEF-vdW and 19% in r²SCAN+rVV10.", "In random samples, the differences between a case's states and tops moved by a mean 0.01 eV (1% of their mean size) and at most 0.10 eV, in 174 cases, with two more k-points each way in rev-vdW-DF2. Lone atoms' formation energies then moved by a mean 0.01 eV (1% of their mean size) and at most 0.14 eV, in 171 cases. The Bader charges' grid wasn't tested.", "Our DFT code, a second code with its own datasets, differed on the energies between states and tops by a mean 0.02 eV (1% of their mean size) and at most 0.14 eV, in 122 cases, and in r²SCAN+rVV10 by a mean 0.02 eV (1% of their mean size) and at most 0.15 eV, in 122 cases. It didn't repeat the formation energies.", "On lattice sites, a larger slab moved those differences in rev-vdW-DF2 by a mean 0.11 eV (13% of their mean size) and at most 0.53 eV, in 18 cases, and the formation energies by a mean 0.09 eV (5% of their mean size) and at most 0.59 eV, in 20 cases.", "Between the atoms, a larger slab moved those differences in rev-vdW-DF2 by a mean 0.08 eV (4% of their mean size) and at most 0.37 eV, in 9 cases, and the formation energies by a mean 0.05 eV (4% of their mean size) and at most 0.20 eV, in 9 cases.", "With three times the starts, on the same potential, 1 of 119 states and 1 of 15 tops were new or over 0.05 eV lower."], "doubts": ["Some of these results are doubtful; see the notes after them."], "notes_on_the_results": {"doubts": ["The deep state isn't the lowest that was found. A structure with one of the film's atoms moved by over 1.5 Å lies 0.32 eV lower, in rev-vdW-DF2 on the structures' mesh, and such structures weren't sought for themselves."]}, "run_times": ["rev-vdW-DF2 single points on a crystal at several volumes in VASP (2 atoms): 379 s on 16 vCPUs (AMD EPYC).", "RPBE single points on a crystal at several volumes in VASP (2 atoms): 29 s on 16 vCPUs (AMD EPYC).", "BEEF-vdW single points on a crystal at several volumes in VASP (2 atoms): 378 s on 16 vCPUs (AMD EPYC).", "r²SCAN+rVV10 single points on a crystal at several volumes in VASP (2 atoms): 96 s on 16 vCPUs (AMD EPYC).", "a search with the learned potential PET-MAD, 6 runs (72 to 73 atoms): 19 to 1,027 s each on 16 vCPUs (AMD EPYC, Intel Xeon).", "rev-vdW-DF2 relaxation of a slab in VASP, with the learned potential PET-MAD choosing the steps, 13 runs (72 to 73 atoms): 503 to 3,383 s each on 16 vCPUs (AMD EPYC, Intel Xeon).", "rev-vdW-DF2 single point on a slab in VASP, with Bader's charges by critic2, 6 runs (72 to 73 atoms): 734 to 3,241 s each on 16 vCPUs (AMD EPYC).", "RPBE, BEEF-vdW and r²SCAN+rVV10 single points on a slab in VASP, 6 runs (72 to 73 atoms): 2,386 to 5,499 s each on 16 vCPUs (AMD EPYC, Intel Xeon).", "rev-vdW-DF2 test for spin in VASP (72 atoms): 2,073 s on 16 vCPUs (AMD EPYC).", "rev-vdW-DF2 test for spin, force constants of a guest, and single point without it in VASP, 5 runs (73 atoms): 3,131 to 4,078 s each on 16 vCPUs (AMD EPYC).", "rev-vdW-DF2 search for a saddle in VASP, with the learned potential PET-MAD choosing the steps, 2 runs (73 atoms): 2,228 to 2,867 s each on 16 vCPUs (AMD EPYC).", "rev-vdW-DF2 relaxations from a saddle's two sides in VASP, with the learned potential PET-MAD choosing the steps, 2 runs (73 atoms): 2,732 to 6,962 s each on 16 vCPUs (AMD EPYC).", "rev-vdW-DF2 band between two minima in VASP, with the learned potential PET-MAD choosing the steps, 2 runs (73 atoms): 10,346 to 19,228 s each on 32 vCPUs (AMD EPYC, Intel Xeon).", "rev-vdW-DF2 relaxation of a molecule, and its single points in four functionals, in VASP, 2 runs (2 atoms): 132 to 278 s each on 16 vCPUs (AMD EPYC, Intel Xeon)."]}